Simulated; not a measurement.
{"formula": "MnSnI4", "space_group": "C2/m", "property": "relaxed structure and formation energy", "method": {"name": "r²SCAN+U+rVV10 (U = 1.7 eV on Mn)", "program": "our DFT code", "known_error": "On oxides and halides with a U in our tests, it missed measured formation enthalpies by 0.03 eV per atom and volumes by 2% on average. Its competing phases and elements may have used any of our builds. Put on one zero, their energies agreed within 0.13 meV per atom in nine of ten, but about one magnetic run in fifty ended in another state."}, "notes": ["A learned potential took the relaxation's first steps, and DFT finished it. No distortion of lower symmetry was looked for, except any that an order of spins or orbitals brings, so the crystal may be unstable against one.", "The values with spin–orbit coupling rest on a further run, with no atom moved and the spins started along c. All the others leave it out. In our tests on six compounds, our DFT code and VASP differed by 0.01 eV per atom on average in the coupling's effect on the formation energy.", "The hull is built from a list of measured and predicted phases of these elements, in the same method. Most of those were relaxed by a learned potential and then loosely by DFT, which in a few left the potential's cell as it was.", "The energies of the metals with a U, and of O₂, F₂ and Cl₂, each have a shift that is fitted to measured formation enthalpies.", "A label such as I1 counts that element's sites, in the structure's order.", "Our list of phases has no other structure of this formula, so none was compared.", "Its gap is called direct or indirect in the zone of the magnetic cell, which is twice as large as the crystal's primitive cell and folds its bands.", "In our tests on five chlorides and bromides, the gap in r²SCAN with a U was up to 1.5 eV too narrow.", "With spin–orbit coupling a gap in r²SCAN+U+rVV10 is usually too narrow, so it needn't be nearer the real one than the gap without.", "r²SCAN+U+rVV10 can choose the wrong magnetic order, or give one to a crystal that really has none."], "values": {"formation_energy_eV_per_atom": -0.67, "energy_above_hull_meV_per_atom": 16, "band_gap_eV": 2.28, "gap_is_direct": true, "least_direct_gap_eV": 2.28, "density_g_per_cm3": 5.02, "volume_Å3_per_atom": 37.59, "magnetic_order": "antiferromagnetic", "kind_of_order_is_decided_in_this_method": true, "net_moment_μB_per_formula_unit": 0.0, "formation_energy_with_spin_orbit_eV_per_atom": -0.65, "band_gap_with_spin_orbit_eV": 2.14, "dimensions_of_bonding": 2, "is_polar": false, "nearest_neighbours_Å": {"Mn–I": 2.93, "Sn–I": 3.15}, "neighbours": {"Mn": "6 I (2 at 2.93 and 4 at 2.96 Å) [MnI₆ octahedron]", "Sn": "6 I (4 at 3.15 and 2 at 3.16 Å) [SnI₆ octahedron, angles 84 to 96°]", "I1": "1 Mn at 2.93 Å and 2 Sn at 3.15 Å", "I2": "2 Mn at 2.96 Å and 1 Sn at 3.16 Å"}, "lowest_mixture_of_other_formulas": [{"formula": "MnI2", "space_group": "P-3m1", "share_of_atoms": 0.5, "formation_energy_eV_per_atom": -0.848, "structure_is_from": "the Materials Project"}, {"formula": "SnI2", "space_group": "P3m1", "share_of_atoms": 0.5, "formation_energy_eV_per_atom": -0.523, "structure_is_by_analogy": true}], "energy_above_that_mixture_meV_per_atom": 16}, "structure": {"cell": {"a": 15.634, "b": 4.283, "c": 7.627, "beta": 117.96}, "sites": [["Mn", "2a", 0, 0, 0], ["Sn", "2d", 0, 0.5, 0.5], ["I", "4i", 0.1283, 0, 0.8179], ["I", "4i", 0.3772, 0, 0.7316]], "relaxed_in": "r²SCAN+U+rVV10 (U = 1.7 eV on Mn)", "before_relaxation": {"source": "a calculated one, made by putting other elements into a structure from the Materials Project or the Crystallography Open Database and relaxing it with the learned potential PET-OMat", "space_group": "C2/m", "cell": {"a": 16.844, "b": 4.311, "c": 7.789, "beta": 117.13}, "sites": [["Mn", "2a", 0, 0, 0], ["Sn", "2d", 0, 0.5, 0.5], ["I", "4i", 0.1173, 0, 0.8152], ["I", "4i", 0.3899, 0, 0.7433]]}}, "notes_on_the_results": {"notes": ["Through its 6 I, Mn shares edges with 2 Mn and 4 Sn. Through its 6 I, Sn shares edges with 4 Mn and 2 Sn.", "The strongest bonds, judged by their lengths, form layers, and the shortest contact between those is I–I at 4.11 Å.", "The formation energy is relative to Mn's fitted energy, grey Sn and solid I₂.", "Occupations of the d shells' natural orbitals, out of 1 for each spin, with U = 1.7 eV on Mn: Mn, majority 1.00 × 5 and minority 0.11, 0.10, 0.03, 0.02 × 2."]}, "run_times": {"relaxation_and_ground_state": ["Our DFT code, r²SCAN+U+rVV10 single point, 11 runs (spin-polarised): from 15 s (6 atoms, 50 k-points, light settings) to 24 s (6 atoms, 48 k-points) on 4 vCPUs (Intel Xeon), summing to 3.6 min.", "Our DFT code, r²SCAN+U+rVV10 single point, 5 runs (12 atoms, spin-polarised, light settings): from 7 s (18 k-points) to 10 s (49 k-points) on 16 vCPUs, summing to 41 s.", "Our DFT code, r²SCAN+U+rVV10 relaxation, 5 runs (spin-polarised): from 11 s (6 atoms, 48 k-points, 2 steps) to 43 s (6 atoms, 240 k-points, 4 steps) on 16 vCPUs, summing to 1.8 min.", "Our DFT code, r²SCAN+U+rVV10 single point with band energies, 3 runs (12 atoms, spin-polarised): from 8 s (24 k-points, bands at 10 k-points) to 31 s (120 k-points, bands at 31 k-points) on 16 vCPUs, summing to 66 s.", "Our DFT code, r²SCAN+U+rVV10+SOC single point with band energies, 2 runs (12 atoms, 24 k-points): 22 s (with a search for the band edges over many further k-points) and 28 s (bands at 10 k-points) on 16 vCPUs.", "Together these used 85 vCPU-minutes."]}}